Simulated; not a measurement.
{"formula": "CaO", "space_group": "Fm-3m", "property": "the optical frequencies, with the atoms that move in each", "method": {"name": "lattice dynamics at Γ, starting from the crystal as relaxed in HSEsol", "program": "our DFT code", "run_in": "HSEsol", "as_run": ["Our DFT code calculated the vibrations at Γ by perturbation theory in HSEsol, for the relaxed crystal."], "in_general": "The harmonic frequencies at the zone centre of the primitive cell are calculated in the ground state's own method and magnetic order, for a metal or an insulator. They leave out the longitudinal shift, anharmonicity and the rest of the zone, so they can't show that a crystal is stable. Against 15 or more crystals' measurements, r²SCAN's and HSE06's highest frequency was typically 2 or 3% off, more if soft. Our DFT code gives the force constants, or VASP the forces on displaced atoms, from which our own scripts take them. The scripts impose the crystal's symmetry and the acoustic sum rule, and find the modes."}, "notes": ["Our DFT code calculated the vibrations at Γ by perturbation theory in HSEsol, for the relaxed crystal."], "values": {"lowest_optical_vibration_at_Γ_in_cm⁻¹": 291, "highest_vibration_at_Γ_without_the_longitudinal_shift_in_cm⁻¹": 291}, "structure": {"cell": {"a": 4.753}, "sites": [["Ca", "4a", 0, 0, 0], ["O", "4b", 0.5, 0.5, 0.5]], "relaxed_in": "HSEsol", "starting_structure": "a measured one from the Crystallography Open Database"}, "notes_on_the_results": {"notes": ["Optical vibrations at Γ in cm⁻¹: 291 (×3). Its kinetic energy is 71% O and 29% Ca. In a polar crystal these are the transverse frequencies.", "Each element's frequency in cm⁻¹, if one of its atoms moved in every primitive cell, all in step, with the other atoms held, as a root mean square over sites and directions: Ca 156 and O 246. That leaves out the forces between an atom and its own copies, the nearest 3.4 Å away, so an atom that moved alone could be far faster. The root mean square of all the frequencies at Γ, with the three acoustic ones as zero, is 206 cm⁻¹."]}, "run_times": {"this_calculation": ["Our DFT code, HSEsol DFPT Γ-point phonons with their ground state (2 atoms, 7×7×7 k-mesh): 12 s on 16 vCPUs (Intel Xeon)."]}}